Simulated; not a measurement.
{"formula": "MgMnGa4Se8", "space_group": "C2", "property": "magnetic ordering temperature, exchange couplings and magnons", "method": {"name": "r²SCAN+rVV10 fit to collinear orders' energies, with a classical Monte Carlo", "program": "The DFT code and UppASD 6.0.2", "known_error": "On insulators in our tests, it came within a quarter of the measured ordering temperature for 8 of 17, and was mostly too high."}, "notes": ["These values belong to the calculated collinear order, which may well not be the real one, and another order would have others.", "The couplings are from the energies of collinear orders, with the relaxed crystal held. 10 runs were made, in cells of up to 28 atoms. The k-meshes have 16 to 18 points.", "The Curie–Weiss temperature is much rougher than an ordering temperature, and can have the wrong sign where couplings compete.", "With the same couplings, quantum spins S would have mean-field and Curie–Weiss temperatures (S + 1)/S times as large as these classical ones.", "For Cr, Mn, Fe and Ni, r²SCAN's couplings are about 1.2 to 2.2 times too strong (judging by Alaei et al., arXiv:2504.15764). Classical spins order too low, which partly hides that in the temperature.", "The remaining notes are on the crystal's structure and ground state.", "Without a U, the gap in r²SCAN+rVV10 of a compound with moments on an open d shell can be several times too narrow.", "r²SCAN+rVV10 can choose the wrong magnetic order, or give one to a crystal that really has none."], "caution": "Some of these results are doubtful; see the notes after them.", "values": {"neel_temperature_K": null}, "structure": {"cell": {"a": 8.037, "b": 10.772, "c": 8.038, "beta": 90}, "sites": [["Mg", "2a", 0, 0, 0], ["Mn", "2b", 0, 0.499, 0.5], ["Ga", "2a", 0, 0.4986, 0], ["Ga", "2b", 0, 1.0004, 0.5], ["Ga", "4c", 0.2504, 0.7496, 0.2517], ["Se", "4c", 0.0088, 0.1361, 0.2621], ["Se", "4c", 0.0072, 0.6333, 0.7592], ["Se", "4c", 0.2387, 0.3631, 0.0074], ["Se", "4c", 0.2401, 0.8657, 0.5088]], "relaxed_in": "r²SCAN+rVV10", "starting_structure": "a guess, made by putting other elements into another crystal's structure, and relaxing or resizing it with learned potentials"}, "ground_state": {"method": "r²SCAN+rVV10", "program": "dft", "energy_above_hull_meV_per_atom": 0, "magnetic_order": "antiferromagnetic"}, "notes_on_the_results": {"notes": ["The fit is too poor for any of the figures below to be given as a value. Such a misfit comes from couplings of more than two spins, from orbitals that are filled differently in different orders, or from longer couplings than could be fitted.", "They are fitted to E = −Σ J e·e over pairs of unit vectors, so a positive J favours parallel spins. There are 3 couplings, out to 8.0 Å, which take in those of longer bonds. The fit misses the energies by 0.50 meV per spin, where those energies span 6.8 meV per spin. The spins are Mn 5.0 μB, by the orders' net moments.", "The chief couplings in meV, each with the first atom's number of such neighbours and how their spins lie: Mn–Mn −0.32 (4 at 6.72 Å, half opposed), −1.60 (2 at 8.04 Å, opposed), −1.37 (2 at 8.04 Å, opposed).", "All of one atom's couplings add up to: Mn +5.94 meV. In such a sum each counts as positive where it favours this order. In the model, parallel spins lie 6.6 meV per spin above this order, with the structure held.", "Cooled in UppASD, the model ends in a spiral or canted state, 0.03 meV per spin below this order. That gain is 1.1% of the cooled state's energy. In that state the Mn–Mn pairs at 6.72 Å that are parallel in this order have a mean cosine of +0.17, and the Mn–Mn pairs at 6.72 Å that are opposed in this order have a mean cosine of −0.42. The gain is under twice what the fit misses its own energies by, so it doesn't show which state is really lower.", "In a classical Monte Carlo (UppASD) the cooled state orders at 11 K, against 23 K in mean field. That state isn't the collinear order that was calculated. The Curie–Weiss temperature is −28 K for these classical spins."]}, "run_times": {"this_property": ["r²SCAN+rVV10 single point, 10 runs (28 atoms, spin-polarised): from 13 s (16 k-points) to 34 s (18 k-points) on 16 vCPUs (AMD EPYC), summing to 3.2 min.", "UppASD, classical Heisenberg Monte Carlo temperature scan with the model's ground state and spin waves (2 spins and 8 couplings per cell, supercells of some thousands of spins): 71 s on 16 vCPUs (AMD EPYC).", "Together these used 71 vCPU-minutes."]}}